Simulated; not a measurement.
{"formula": "ZrAg2", "space_group": "I4/mmm", "property": "vacancy", "of": {"defect": "Zr vacancy", "charge": 0}, "method": {"name": "r²SCAN supercell, relaxed in a fixed cell", "program": "dft", "known_error": "In 25 pure metals the vacancy's energy was 0.3 eV from the measured one on average and up to 1.1 eV off; no alloy or metallic compound was checked, and of magnetic compounds only two oxides, whose O vacancies were 0.3 and 0.9 eV too high."}, "notes": ["It is in an antiferromagnetic supercell of 48 atoms that repeats every 10.0 Å.", "In the compound the chemical potential of Zr is at most its element's, and wherever it is lower, the vacancy costs less by as much.", "The remaining notes are on the crystal's structure and ground state.", "A real form can lie above another if it is made at high pressure or temperature. DFT can also misrank two forms, as r²SCAN puts rutile above anatase, and hcp Co above bcc.", "r²SCAN can give a metal moments that are too large, or that the real one lacks, and can choose the wrong order."], "caution": "Some of these results are doubtful; see the notes after them.", "structure": {"cell": {"a": 3.537, "c": 9.062}, "sites": [["Zr", "2a", 0, 0, 0], ["Ag", "4e", 0, 0, 0.3276]], "relaxed_in": "r²SCAN", "starting_structure": "a calculated one from the Materials Project"}, "values": {"formation_energy_with_its_atom_put_in_its_element_eV": 1.41, "the_same_with_no_atom_moved_eV": 1.58, "element_as": "ω-Zr (space group P6/mmm, lower in r²SCAN than its usual form)", "change_of_net_moment_muB": 1.1}, "ground_state": {"method": "r²SCAN", "program": "dft", "energy_above_hull_meV_per_atom": 37, "magnetic_order": "antiferromagnetic"}, "notes_on_the_results": {"notes": ["Another defect let the crystal relax to a form that is 6 meV per atom lower, so the crystal may be unstable, though in a metal so small a gain may come from the sampling of k-points.", "Relaxing moves the nearest atoms: 10 Ag by 0.09 Å inwards on average; 4 Zr by 0.01 Å outwards.", "A learned potential (PET-OMat) gave DFT its first guess, and found no other low minimum by pushing the atoms around this vacancy.", "The remaining notes are on the crystal's structure and ground state.", "Another structure of this formula, one from Alexandria in space group P6/mmm, lies 17 meV per atom below the crystal."]}, "run_times": {"this_property": ["The learned potential PET-OMat, relaxations of a supercell with a vacancy (47 atoms, 1 defect position): 21 s on 16 vCPUs (Intel Xeon).", "r²SCAN relaxation in a fixed cell, 2 runs (16 k-points, spin-polarised): 33 s (48 atoms, 3 steps) and 70 s (47 atoms, 4 steps) on 16 vCPUs (Intel Xeon).", "r²SCAN single point, 3 runs (spin-polarised): from 10 s (6 atoms, 1,600 k-points) to 1.8 min (47 atoms, 200 k-points) on 16 vCPUs (Intel Xeon), summing to 2.7 min.", "r²SCAN single point (6 atoms, 128 k-points, spin-polarised): 11 s on 4 vCPUs (Intel Xeon).", "Together these used 78 vCPU-minutes.", "Its runs, timed or not, include those on the perfect crystal, but not any shared ones behind its element's energy."]}}